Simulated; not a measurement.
{"material": "amorphous Ca₀.₈Al₀.₂O₁.₁ on GaN", "family": "amorphous insulators on GaN and silicon carbide", "design": {"channel": "GaN", "host": "Ca", "guest": "Al", "share": 0.2, "nitrogen": 0}, "what": "one cell of amorphous Ca₀.₈Al₀.₂O₁.₁", "formula": "Al10Ca40O55", "method": "Quenched from the melt with the learned potential PET-MAD, which also gave the vibrations, and relaxed with its cell in r²SCAN (our DFT code). The gap with vibrations is from one snapshot, so its difference from the gap at rest is noisy. A gap is at Γ. It passes over one filled level for every 20 anions, and up to as many empty ones that are spread over fewer than ten atoms. Our DFT code is version 0.2.0, and VASP is version 6.6.1, in our patched build r10. PET-MAD gives forces in two ways, as the gradient of its energy and by a quicker direct prediction, which needn't agree with it. This cell was quenched with the gradient, and the glasses in the method's own check against measurements with the direct forces. The optical permittivity is from r²SCAN in VASP.", "check_against_measurements": {"summary": "Barriers for holes were compared with 18 photoemission values from three groups, mostly of simple oxides on GaN. A change of insulator within one group's values was 0.63 eV off, against 1.03 eV for predicting no change, but among the metal oxides alone it was hardly better than predicting no change. Barriers for electrons failed the same check (1.6 eV off, no better than no change), and oxynitrides, the interface's own dipole and the other properties are unchecked.", "properties": {"barrier for holes": {"bar": "missed, with an error in a change of 0.63 eV, where 0.5 was allowed and predicting no change gives 1.03", "least_change_taken_as_resolved": "0.65 eV"}}, "failed": {"barrier for electrons": "an error in a change of 1.63 eV, against a bar of 0.50 and 1.60 for predicting no change"}}, "known_limit": "Against 12 measured cases on GaN and SiC, ten of this method's conduction edges were within about 0.8 eV, as often high as low. MgO's was about 3 eV too low, and that of an oxide of Al and Ti 1.5 eV too high. So a change in the barrier for electrons between insulators was no better than predicting none.", "caveats": ["By our own rule, a cell is partly crystallised if its cations' strongest Bragg peak is over half a perfect crystal's. Glassy ones have 0.15 to 0.4 of it, and some lie between.", "The hybrid's gaps of these glasses can miss those of real films by about 2 eV either way. Silica's is 9.9 eV against a measured 8.9 (Afanas'ev and Stesmans, 2000), and MgO's barriers on GaN are 2.3 eV for holes and 0.1 for electrons, against a measured 1.2 and 2.8 (Supardan and colleagues, 2019)."], "quench_ps": 13.8, "partly_crystallised": false, "density_g_cm3": 2.923, "optical_permittivity_zz": 3.131, "gap_ev": {"r2scan": 3.466, "hse06": 4.431, "dielectric_dependent_pbe0": 5.776, "dielectric_dependent_pbe0_with_vibrations": 5.484}, "cations": {"Al": {"anions_around": 4.0, "median_bond_angstrom": 1.774}, "Ca": {"anions_around": 5.25, "median_bond_angstrom": 2.34}}, "largest_force_left_ev_angstrom": 0.025, "structure_from_learned_potential": {"lattice_angstrom": [[11.692, 0.0, 0.0], [0.0, 11.692, 0.0], [0.0, 0.0, 11.692]], "sites_fractional": [["O", 0.0379, 0.1239, 0.0385], ["Ca", 0.5376, 0.3592, 0.7533], ["O", 0.6043, 0.4722, 0.4396], ["Ca", 0.3749, 0.6094, 0.1804], ["O", 0.8161, 0.9518, 0.0137], ["O", 0.2224, 0.7701, 0.8124], ["Ca", 0.7126, 0.2822, 0.3816], ["Ca", 0.8443, 0.7505, 0.08], ["Ca", 0.9498, 0.5142, 0.3633], ["Ca", 0.5245, 0.8528, 0.3186], ["Al", 0.1664, 0.7722, 0.9538], ["Al", 0.2033, 0.4673, 0.349], ["Ca", 0.7372, 0.7914, 0.5827], ["O", 0.0003, 0.4787, 0.8362], ["O", 0.7771, 0.8991, 0.739], ["Ca", 0.1894, 0.1924, 0.4001], ["Ca", 0.0737, 0.5376, 0.0142], ["O", 0.6008, 0.1281, 0.999], ["O", 0.2207, 0.4297, 0.9268], ["Ca", 0.1932, 0.1, 0.8626], ["O", 0.4634, 0.9872, 0.1575], ["O", 0.2593, 0.1881, 0.2228], ["Ca", 0.7215, 0.0341, 0.8613], ["Al", 0.7537, 0.0415, 0.4441], ["Ca", 0.8045, 0.5019, 0.8388], ["O", 0.0141, 0.7665, 0.6624], ["O", 0.1985, 0.9108, 0.0049], ["Ca", 0.0008, 0.9531, 0.9664], ["O", 0.7594, 0.1602, 0.5436], ["Ca", 0.3209, 0.3201, 0.078], ["Ca", 0.613, 0.3258, 0.0626], ["Ca", 0.0045, 0.5787, 0.6515], ["O", 0.7619, 0.1009, 0.3072], ["Ca", 0.8867, 0.7618, 0.8104], ["O", 0.5364, 0.4995, 0.1793], ["O", 0.2834, 0.4484, 0.2223], ["O", 0.8086, 0.6314, 0.6958], ["O", 0.4692, 0.6886, 0.9476], ["Ca", 0.3661, 0.5463, 0.8703], ["Ca", 0.0389, 0.2991, 0.5949], ["Ca", 0.4602, 0.3883, 0.3328], ["O", 0.3544, 0.1356, 0.9789], ["Ca", 0.0508, 0.9512, 0.4082], ["Ca", 0.5201, 0.0994, 0.5504], ["O", 0.3358, 0.0714, 0.4739], ["Ca", 0.4703, 0.0842, 0.8349], ["O", 0.6686, 0.784, 0.2042], ["Al", 0.8637, 0.4511, 0.1285], ["O", 0.628, 0.9543, 0.4526], ["O", 0.0947, 0.257, 0.7942], ["Al", 0.2888, 0.4984, 0.6027], ["O", 0.8641, 0.9435, 0.4812], ["O", 0.5401, 0.9211, 0.8995], ["Ca", 0.6056, 0.5746, 0.0171], ["O", 0.2272, 0.6754, 0.0525], ["O", 0.8035, 0.4135, 0.2618], ["O", 0.4784, 0.2399, 0.1645], ["O", 0.2986, 0.6485, 0.5898], ["O", 0.326, 0.0509, 0.7165], ["O", 0.7485, 0.6762, 0.9311], ["Ca", 0.0907, 0.7361, 0.2042], ["O", 0.2141, 0.8847, 0.5913], ["O", 0.7629, 0.4356, 0.0181], ["O", 0.3063, 0.4464, 0.4607], ["Ca", 0.3918, 0.8536, 0.0008], ["O", 0.1893, 0.868, 0.2999], ["Ca", 0.8079, 0.8183, 0.3358], ["Ca", 0.6408, 0.9364, 0.0797], ["Ca", 0.1887, 0.0166, 0.1704], ["Ca", 0.074, 0.2597, 0.1936], ["O", 0.5324, 0.2267, 0.4154], ["O", 0.0666, 0.9624, 0.7856], ["Al", 0.1304, 0.4009, 0.811], ["Ca", 0.9228, 0.0146, 0.6614], ["O", 0.1637, 0.4474, 0.6692], ["Al", 0.4702, 0.1194, 0.0745], ["O", 0.7234, 0.3695, 0.7049], ["Al", 0.7375, 0.2208, 0.683], ["O", 0.1116, 0.1048, 0.5594], ["O", 0.7942, 0.6568, 0.4275], ["O", 0.5076, 0.421, 0.9291], ["Al", 0.2456, 0.0348, 0.5897], ["Ca", 0.4857, 0.6046, 0.5214], ["O", 0.1346, 0.6032, 0.3482], ["Ca", 0.7533, 0.5077, 0.5624], ["O", 0.8423, 0.1616, 0.7745], ["Ca", 0.8973, 0.0494, 0.1854], ["O", 0.5977, 0.1683, 0.7213], ["O", 0.9467, 0.8628, 0.2199], ["Ca", 0.2502, 0.742, 0.4297], ["O", 0.9292, 0.4416, 0.5404], ["Ca", 0.3716, 0.798, 0.685], ["O", 0.5498, 0.7453, 0.6381], ["O", 0.097, 0.3612, 0.367], ["O", 0.0176, 0.7502, 0.9668], ["Ca", 0.9499, 0.2559, 0.9219], ["Ca", 0.425, 0.1198, 0.3068], ["Al", 0.1276, 0.8437, 0.7127], ["O", 0.427, 0.6977, 0.3513], ["O", 0.4106, 0.4756, 0.6862], ["O", 0.0491, 0.0983, 0.2959], ["Ca", 0.6729, 0.5733, 0.2948], ["O", 0.9832, 0.375, 0.0772], ["O", 0.9271, 0.5887, 0.157], ["Ca", 0.6154, 0.7633, 0.8211]]}, "structure_after_r2scan": {"lattice_angstrom": [[11.615, 0.277, -0.144], [0.277, 11.545, -0.187], [-0.144, -0.187, 11.673]], "sites_fractional": [["O", 0.0314, 0.1294, 0.0363], ["Ca", 0.5471, 0.361, 0.7608], ["O", 0.611, 0.4654, 0.4251], ["Ca", 0.3813, 0.617, 0.1833], ["O", 0.8083, 0.9603, 0.0266], ["O", 0.2324, 0.7624, 0.8204], ["Ca", 0.7073, 0.2783, 0.3845], ["Ca", 0.8317, 0.7591, 0.0773], ["Ca", 0.9423, 0.494, 0.3529], ["Ca", 0.5211, 0.848, 0.3266], ["Al", 0.1764, 0.7753, 0.9604], ["Al", 0.2017, 0.4807, 0.334], ["Ca", 0.7451, 0.7761, 0.58], ["O", 0.0106, 0.5193, 0.8241], ["O", 0.7849, 0.8789, 0.7518], ["Ca", 0.1785, 0.214, 0.4131], ["Ca", 0.0865, 0.5433, 0.0111], ["O", 0.5867, 0.1164, 0.0072], ["O", 0.2235, 0.4362, 0.9128], ["Ca", 0.1785, 0.1117, 0.8729], ["O", 0.4579, 0.9892, 0.1618], ["O", 0.2699, 0.188, 0.2467], ["Ca", 0.708, 0.0221, 0.8672], ["Al", 0.7419, 0.0309, 0.4437], ["Ca", 0.8192, 0.4966, 0.8289], ["O", 0.0238, 0.7674, 0.6556], ["O", 0.2062, 0.9132, 0.0156], ["Ca", 0.9952, 0.9536, 0.9704], ["O", 0.7685, 0.1514, 0.5447], ["Ca", 0.3483, 0.355, 0.0484], ["Ca", 0.6232, 0.3205, 0.0793], ["Ca", 0.0066, 0.5736, 0.6206], ["O", 0.7498, 0.0847, 0.3033], ["Ca", 0.9107, 0.7345, 0.8119], ["O", 0.5413, 0.5032, 0.1662], ["O", 0.2831, 0.4613, 0.2083], ["O", 0.8164, 0.6226, 0.6871], ["O", 0.4809, 0.6897, 0.9184], ["Ca", 0.3529, 0.564, 0.848], ["Ca", 0.9805, 0.2588, 0.622], ["Ca", 0.4558, 0.3845, 0.3267], ["O", 0.3415, 0.1525, 0.99], ["Ca", 0.0447, 0.9666, 0.4041], ["Ca", 0.5036, 0.1078, 0.5636], ["O", 0.3247, 0.0808, 0.4852], ["Ca", 0.4559, 0.105, 0.8389], ["O", 0.6739, 0.7964, 0.2167], ["Al", 0.854, 0.4449, 0.1167], ["O", 0.6067, 0.9683, 0.4557], ["O", 0.0668, 0.2738, 0.8003], ["Al", 0.2898, 0.4943, 0.5971], ["O", 0.8529, 0.9251, 0.4775], ["O", 0.5095, 0.9201, 0.8401], ["Ca", 0.6057, 0.565, 0.0005], ["O", 0.2417, 0.673, 0.0519], ["O", 0.7893, 0.3795, 0.234], ["O", 0.485, 0.2444, 0.1776], ["O", 0.3017, 0.647, 0.6025], ["O", 0.305, 0.0896, 0.7254], ["O", 0.7584, 0.6625, 0.9273], ["Ca", 0.1066, 0.7523, 0.203], ["O", 0.2297, 0.8891, 0.6079], ["O", 0.7682, 0.4071, 0.9931], ["O", 0.3039, 0.4542, 0.4493], ["Ca", 0.4099, 0.8615, 0.9868], ["O", 0.1961, 0.8761, 0.3128], ["Ca", 0.8354, 0.7883, 0.3311], ["Ca", 0.6631, 0.9852, 0.1493], ["Ca", 0.2061, 0.018, 0.1846], ["Ca", 0.1001, 0.2665, 0.1754], ["O", 0.5308, 0.2321, 0.4314], ["O", 0.071, 0.955, 0.7951], ["Al", 0.1245, 0.4113, 0.7994], ["Ca", 0.9199, 0.9814, 0.6664], ["O", 0.1668, 0.4443, 0.66], ["Al", 0.4571, 0.1247, 0.0865], ["O", 0.7354, 0.3582, 0.7035], ["Al", 0.7363, 0.2057, 0.6862], ["O", 0.0931, 0.0991, 0.5604], ["O", 0.8035, 0.6381, 0.4326], ["O", 0.4961, 0.4113, 0.9356], ["Al", 0.2365, 0.0437, 0.5981], ["Ca", 0.4844, 0.5938, 0.5187], ["O", 0.1257, 0.6179, 0.3462], ["Ca", 0.7518, 0.4959, 0.559], ["O", 0.8432, 0.1424, 0.777], ["Ca", 0.9068, 0.0654, 0.1887], ["O", 0.5987, 0.1663, 0.7292], ["O", 0.9549, 0.8742, 0.2216], ["Ca", 0.2498, 0.7464, 0.4454], ["O", 0.9238, 0.4152, 0.5273], ["Ca", 0.3956, 0.8046, 0.7013], ["O", 0.5632, 0.7292, 0.6289], ["O", 0.0984, 0.3773, 0.3356], ["O", 0.0271, 0.7513, 0.9818], ["Ca", 0.9289, 0.2568, 0.9295], ["Ca", 0.4278, 0.1178, 0.3251], ["Al", 0.1401, 0.8376, 0.7165], ["O", 0.4252, 0.6955, 0.3582], ["O", 0.4168, 0.463, 0.6762], ["O", 0.053, 0.1147, 0.2947], ["Ca", 0.6797, 0.5682, 0.2858], ["O", 0.9905, 0.3933, 0.0716], ["O", 0.8669, 0.5893, 0.1734], ["Ca", 0.6325, 0.7592, 0.8105]]}, "run_times": ["r²SCAN and HSE06 on the channel's crystal in our DFT code (4 atoms): 11 s on 16 vCPUs (Intel Xeon).", "melt and quench of the insulator on the channel with PET-MAD, 10 runs (303 atoms): 1,253 to 3,545 s each on 16 vCPUs (AMD EPYC).", "r²SCAN relaxation of the stack in our DFT code, 10 runs (393 atoms): 460 to 1,473 s each on 16 vCPUs (AMD EPYC, Intel Xeon).", "melt, quench and vibrations of the glass with PET-MAD, on its energy's gradient, 6 runs (105 atoms): 3,634 to 4,591 s each on 4 vCPUs (AMD EPYC).", "r²SCAN relaxation of the glass in our DFT code, 6 runs (105 atoms): 184 to 454 s each on 16 vCPUs (AMD EPYC, Intel Xeon).", "levels of the glass in our DFT code, once with HSE06 and twice with dielectric-dependent PBE0, 6 runs (105 atoms): 200 to 403 s each on 16 vCPUs (AMD EPYC, Intel Xeon)."]}